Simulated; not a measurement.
{"formula": "Ca2Pd3GaSi4", "space_group": "P-4m2", "property": "surface energy and work function", "of": {"face": "(0 0 1)", "terminations": ["half a plane of Ca, with Pd at 1.26 Å beneath it as cut", "half a plane of Ca, with Si at 1.16 Å beneath it as cut"]}, "method": {"name": "r²SCAN on a slab", "program": "dft", "known_error": "In our r²SCAN tests, work functions were 0.2 eV too low on average and up to 0.7 (37 faces of 16 crystals), and five elements' mean surface energies within 21% of measurement; compounds' are untested."}, "notes": ["The surface stress is rough: in our test on one face of a metal, it went from 0.8 to 1.9 N/m with the mesh and the thickness.", "The cut leaves half of one plane on each side, and a face that ends in a whole plane can have very different values.", "The cut breaks 23.7 Ca–Si (3.13 to 3.29 Å), 17.8 Ca–Pd (3.16 to 3.34 Å), 5.9 Ca–Ga (3.34 Å) and 5.9 Pd–Si (2.41 Å) bonds per nm², for the two new faces together.", "The slab's two sides differ, so its energy and stress are their means, and any pair of numbers is in the order of the terminations.", "The slab is bare and stoichiometric. A learned potential (PET-OMat) chose its cut and starting positions, from which r²SCAN relaxed it, with its middle held. A reconstruction may have been missed, and no other thickness was tried."], "structure": {"cell": {"a": 4.106, "c": 10.403}, "sites": [["Ca", "2g", 0, 0.5, 0.2529], ["Pd", "1a", 0, 0, 0], ["Pd", "2g", 0, 0.5, 0.6264], ["Ga", "1b", 0.5, 0.5, 0], ["Si", "1c", 0.5, 0.5, 0.5], ["Si", "1d", 0, 0, 0.5], ["Si", "2g", 0, 0.5, 0.8583]], "relaxed_in": "r²SCAN", "starting_structure": "a calculated one from the Alexandria database", "slab": {"atoms": 20, "thickness_A": 10.4, "surface_cell": {"a": 5.81, "b": 5.81, "gamma": 90.0}}}, "values": {"mean_surface_energy_J_per_m2": 1.36, "work_function_eV": [2.49, 2.73], "mean_tensile_surface_stress_averaged_over_directions_N_per_m": 0.3, "outer_atoms_move_out_from_slab_middle_A": [{"Ca": -0.3}, {"Ca": -0.29}]}, "ground_state": {"method": "r²SCAN", "program": "dft", "energy_above_hull_meV_per_atom": 29, "magnetic_order": "none"}, "notes_on_the_results": {"notes": ["Another cut of this face gives 1.34 J/m², as the mean of its two sides."]}, "run_times": {"this_property": ["The learned potential PET-OMat, first guess at the structure, which DFT may not use (10 atoms): 15 s on 4 vCPUs (AMD EPYC).", "The learned potential PET-OMat, screening and relaxations of candidate slabs, 3 runs (at most 112 atoms): from 25 s (1 face) to 6.1 min (13 faces) on 16 vCPUs (AMD EPYC), summing to 7.0 min.", "r²SCAN relaxation in a fixed cell, 4 runs (cell with vacuum): from 13 s (10 atoms, 81 k-points, 4 steps) to 2.5 min (50 atoms, 28 k-points, 6 steps) on 16 vCPUs, summing to 3.7 min.", "r²SCAN single point, 7 runs: from 15 s (10 atoms, 1,344 k-points) to 64 s (10 atoms, 1,300 k-points) on 16 vCPUs, summing to 4.3 min.", "r²SCAN single point (10 atoms, 196 k-points, cell with vacuum): 75 s on 4 vCPUs (Intel Xeon).", "Together these used 4.1 vCPU-hours.", "These runs were for 4 cuts of its faces together."]}}